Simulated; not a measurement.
{"formula": "FrBrCl", "space_group": "I4/mmm", "property": "electric field gradients and quadrupole couplings", "method": {"name": "r²SCAN+rVV10", "program": "dft", "known_error": "In our tests on 74 crystals, 83 quadrupole couplings of various elements lay typically 10% from the measured ones, and within 25% four times in five, though small ones can be far off."}, "notes": ["The gradients are for atoms at rest. Vzz is the tensor's principal value of largest size. A coupling is the size of eQVzz/h, for the isotope's tabulated quadrupole moment Q (Stone, IAEA, INDC(NDS)-0833, 2021).", "We haven't compared a gradient at Fr with measurement, so the known error doesn't cover it.", "The values leave out spin–orbit coupling.", "The remaining notes are on the crystal's structure and ground state.", "Nearly all the compounds of Fr from which the hull is built are copies of like elements' compounds, so a missing competing phase is likelier than usual.", "The gap of a halide in r²SCAN+rVV10 is typically 25 to 35% too narrow, by our tests."], "structure": {"cell": {"a": 4.824, "c": 21.459}, "sites": [["Fr", "4e", 0, 0, 0.1498], ["Br", "4e", 0, 0, 0.4429], ["Cl", "4e", 0, 0, 0.3113]], "relaxed_in": "r²SCAN+rVV10", "starting_structure": "a guess, made by putting other elements into another crystal's structure, with its cell estimated from like compounds, by learned potentials and a fit to DFT's volumes"}, "values": {"sites": {"Fr": {"Vzz_1e21_V_per_m2": 6.5, "asymmetry": 0.01}, "Br": {"Vzz_1e21_V_per_m2": 87.1, "asymmetry": 0.0, "isotope": "79Br", "quadrupole_coupling_size_MHz": 650, "highest_NQR_line_MHz": 325}, "Cl": {"Vzz_1e21_V_per_m2": 8.77, "asymmetry": 0.0, "Vzz_axis": "along c (towards a neighbouring Br)", "isotope": "35Cl", "quadrupole_coupling_size_MHz": 17.3, "highest_NQR_line_MHz": 8.66}}}, "ground_state": {"method": "r²SCAN+rVV10", "program": "dft", "energy_above_hull_meV_per_atom": 23, "magnetic_order": "none"}, "notes_on_the_results": {"notes": ["By Löwdin's projections, Cl's p orbital along the axis of Vzz holds 1.78 electrons, and the two across it 1.95 each on average. These counts move charge from anions to cations, so they compare only between sites with like neighbours, and to about 0.03 electron. In our tests an imbalance of under 0.2 electron followed the gradient poorly.", "The remaining notes are on the crystal's structure and ground state.", "The crystal's relaxation began in space group C2/m with 6 atoms in the primitive cell, and ended within 0.03 Å of the higher symmetry of space group I4/mmm."]}, "run_times": {"this_property": ["r²SCAN+rVV10 single point with electric field gradients (6 atoms, 144 k-points): 38 s on 4 vCPUs (Intel Xeon).", "r²SCAN+rVV10 single point (6 atoms, 144 k-points): 46 s on 4 vCPUs (Intel Xeon).", "Together these used 5.6 vCPU-minutes."]}}